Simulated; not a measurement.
{"formula": "SrV13O18", "space_group": "P1", "property": "a calculation that gave no result", "of": {"calculation": "a slab", "settings": {"faces": 3, "most_electrons": 3000, "hybrid_electrons": 1200, "states": true, "thickness": 12, "hybrid": true}, "face": "(-1 1 1)", "cut": "2 of 3"}, "method": {"name": "a slab, for the crystal as relaxed in r²SCAN+U (U = 1 eV on V)", "program": "dft"}, "notes": ["The remaining notes are on the crystal's structure and ground state.", "In our tests on oxides, the gap in r²SCAN with a U missed measured ones by 0.5 eV on average, and was about as often too wide as too narrow.", "r²SCAN+U can choose the wrong magnetic order, or give one to a crystal that really has none.", "With a U, an order of the d orbitals can distort a crystal far more than it really does."], "structure": {"cell": {"a": 7.136, "b": 7.753, "c": 7.77, "alpha": 110.53, "beta": 107.2, "gamma": 108.67}, "sites": [["Sr", "1a", 0, 0, 0], ["V", "1a", 0.0537, 0.1978, 0.4991], ["V", "1a", 0.1024, 0.6746, 0.1858], ["V", "1a", 0.234, 0.6434, 0.584], ["V", "1a", 0.329, 0.5727, 0.943], ["V", "1a", 0.3662, 0.0501, 0.619], ["V", "1a", 0.4249, 0.5103, 0.3079], ["V", "1a", 0.4872, 0.9987, 0.989], ["V", "1a", 0.5568, 0.4887, 0.6765], ["V", "1a", 0.6064, 0.9557, 0.368], ["V", "1a", 0.6492, 0.4276, 0.052], ["V", "1a", 0.7453, 0.3729, 0.4178], ["V", "1a", 0.8635, 0.3087, 0.7937], ["V", "1a", 0.9244, 0.8115, 0.4909], ["O", "1a", 0.0399, 0.4603, 0.6765], ["O", "1a", 0.0878, 0.9371, 0.3538], ["O", "1a", 0.1522, 0.4205, 0.0463], ["O", "1a", 0.2012, 0.9016, 0.7418], ["O", "1a", 0.255, 0.3772, 0.4229], ["O", "1a", 0.3149, 0.828, 0.1012], ["O", "1a", 0.3624, 0.3302, 0.7753], ["O", "1a", 0.3889, 0.7817, 0.4429], ["O", "1a", 0.4591, 0.2623, 0.1531], ["O", "1a", 0.5135, 0.7357, 0.8428], ["O", "1a", 0.5809, 0.2197, 0.5377], ["O", "1a", 0.6148, 0.6808, 0.2202], ["O", "1a", 0.6596, 0.1625, 0.8771], ["O", "1a", 0.7246, 0.6392, 0.5692], ["O", "1a", 0.7694, 0.1123, 0.2525], ["O", "1a", 0.8339, 0.5682, 0.9308], ["O", "1a", 0.8835, 0.0635, 0.63], ["O", "1a", 0.9389, 0.5455, 0.3219]], "relaxed_in": "r²SCAN+U (U = 1 eV on V)", "starting_structure": "a calculated one from the Materials Project"}, "ground_state": {"method": "r²SCAN+U", "program": "dft", "energy_above_hull_meV_per_atom": 4, "magnetic_order": "antiferromagnetic"}, "notes_on_the_results": {"notes": ["The slab of (-1 1 1) gave no values. A run needed more time or memory than it was given.", "The remaining notes are on the crystal's structure and ground state.", "The crystal's relaxation began in space group R-3 with 32 atoms in the primitive cell, and didn't keep that symmetry."]}, "run_times": {"this_calculation": ["The learned potential PET-OMat, first guess at the structure, which DFT may not use (64 atoms): 11 s on 4 vCPUs (Intel Xeon).", "The learned potential PET-OMat, screening and relaxations of candidate slabs, 6 runs: from 10 s (at most 96 atoms) to 13 min (at most 200 atoms, 11 faces) on 16 vCPUs (AMD EPYC), summing to 25 min.", "r²SCAN+U single point, unfinished, 2 runs (320 atoms, spin-polarised, cell with vacuum): 5.9 h (28 k-points) and 6.5 h (8 k-points) on 32 vCPUs (Intel Xeon).", "r²SCAN+U single point, 5 runs (320 atoms, spin-polarised, cell with vacuum): from 36 min (8 k-points) to 3.1 h (9 k-points) on 32 vCPUs, summing to 11 h.", "r²SCAN+U single point, 3 runs (64 atoms, spin-polarised): from 3.3 min to 3.8 min (both of those: 64 k-points) on 16 vCPUs (AMD EPYC), summing to 11 min.", "r²SCAN+U single point, out of memory, 5 runs (320 atoms, spin-polarised, cell with vacuum): from 30 s (25 k-points) to 2.6 min (9 k-points) on 32 vCPUs (Intel Xeon), summing to 5.3 min.", "r²SCAN+U single point with band energies, 2 runs (64 atoms, bands at 1 k-point, spin-polarised): 45 s (12 k-points) and 97 s (32 k-points) on 16 vCPUs (AMD EPYC).", "HSE06 single point with band energies (64 atoms, 8 k-points, bands at 3 k-points, spin-polarised): 4.7 min on 32 vCPUs (AMD EPYC).", "Together these used 753 vCPU-hours."]}}